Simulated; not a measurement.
{"series": "dissociative adsorption, as the strain changes (reaction: GeH₄(g) → GeH₃* + H*; crystal: Si; face: (001)-2×1; cover of the other sites: none; at the two atoms of one dimer (bare Si and bare Si))", "what_changes": "the strain", "about": "These values are gathered from the members' own records, and the series may have further members that aren't given here. A pair of members is compared in the methods that have both. The methods disagree on it if two put it in opposite orders, each by more than any stated margin, and it's otherwise too close to tell if one is within that margin. Signs are counted likewise. A percentage is null where the mean size is within the margin. Agreement between methods doesn't show that they're right.", "quantities": [{"quantity": "the barrier from the lowest earlier minimum on the surface to the saddle, in eV", "methods_and_checks": ["Plane-wave PAW DFT on slabs in the DFT code, with no zero-point terms. A learned potential proposed the structures, r²SCAN+rVV10 converged them, and any other method is a single point on those. This sort of step missed our check against measurements. Against 3 measured activation energies of hydrides' and HCl's sticking on Si(001) and Ge(001), with zero-point terms added and the lowest of our mechanisms for each, r²SCAN+rVV10 was off by 0.33 eV on average (98% of their mean size), and too low in each. On the same structures the error was 0.26 eV (77%) in HSE06-D3(BJ), 0.21 eV (62%) in rev-vdW-DF2, 0.19 eV (57%) in RPBE. An apparent activation energy of sticking is only a rough measure of the saddle's energy from the gas. RPBE has no dispersion term, so can put a state that dispersion binds, as it does a large adsorbed molecule, far too high. The methods' agreement is therefore also counted without it."], "members": [{"member": "strained by −3.0% in its plane", "r²SCAN+rVV10": 0.39, "HSE06-D3(BJ)": 0.41, "rev-vdW-DF2": 0.42, "RPBE": 0.42}, {"member": "strained by −1.5% in its plane", "r²SCAN+rVV10": 0.36, "HSE06-D3(BJ)": 0.37, "rev-vdW-DF2": 0.38, "RPBE": 0.38}, {"member": "none", "r²SCAN+rVV10": 0.32, "HSE06-D3(BJ)": 0.33, "rev-vdW-DF2": 0.34, "RPBE": 0.34}, {"member": "strained by +1.5% in its plane", "r²SCAN+rVV10": 0.31, "HSE06-D3(BJ)": 0.36, "rev-vdW-DF2": 0.34, "RPBE": 0.18}, {"member": "strained by +3.0% in its plane", "note": "Its own record lists a doubt.", "r²SCAN+rVV10": 0.28, "HSE06-D3(BJ)": 0.31, "rev-vdW-DF2": 0.33, "RPBE": 0.21}], "agreement": {"margin": 0.03, "all methods but RPBE": {"on_each_member's_sign": {"agree": 5, "disagree": 0}, "on_each_pair's_order": {"agree": 5, "disagree": 0, "too_close_to_tell": 5}}, "all methods": {"on_each_member's_sign": {"agree": 5, "disagree": 0}, "on_each_pair's_order": {"agree": 5, "disagree": 0, "too_close_to_tell": 5}}, "HSE06-D3(BJ) against r²SCAN+rVV10": {"on_each_member's_sign": {"agree": 5, "disagree": 0}, "on_each_pair's_order": {"agree": 5, "disagree": 0, "too_close_to_tell": 5}, "mean_difference": 0.024, "mean_absolute_difference_as_percent_of_the_mean_size": 7.2, "mean_absolute_difference_in_changes_between_members_as_percent_of_their_mean_size": 37.0}, "rev-vdW-DF2 against r²SCAN+rVV10": {"on_each_member's_sign": {"agree": 5, "disagree": 0}, "on_each_pair's_order": {"agree": 6, "disagree": 0, "too_close_to_tell": 4}, "mean_difference": 0.03, "mean_absolute_difference_as_percent_of_the_mean_size": 9.0, "mean_absolute_difference_in_changes_between_members_as_percent_of_their_mean_size": 25.9}, "RPBE against r²SCAN+rVV10": {"on_each_member's_sign": {"agree": 5, "disagree": 0}, "on_each_pair's_order": {"agree": 7, "disagree": 0, "too_close_to_tell": 3}, "mean_difference": -0.026, "mean_absolute_difference_as_percent_of_the_mean_size": 16.3, "mean_absolute_difference_in_changes_between_members_as_percent_of_their_mean_size": 151.9}}}, {"quantity": "the largest rise on the whole way from the reactants to the products, any desorption included, in eV", "methods_and_checks": ["Plane-wave PAW DFT on slabs in the DFT code, with no zero-point terms. A learned potential proposed the structures, r²SCAN+rVV10 converged them, and any other method is a single point on those. This sort of step missed our check against measurements. Against 3 measured activation energies of hydrides' and HCl's sticking on Si(001) and Ge(001), with zero-point terms added and the lowest of our mechanisms for each, r²SCAN+rVV10 was off by 0.33 eV on average (98% of their mean size), and too low in each. On the same structures the error was 0.26 eV (77%) in HSE06-D3(BJ), 0.21 eV (62%) in rev-vdW-DF2, 0.19 eV (57%) in RPBE. An apparent activation energy of sticking is only a rough measure of the saddle's energy from the gas. RPBE has no dispersion term, so can put a state that dispersion binds, as it does a large adsorbed molecule, far too high. The methods' agreement is therefore also counted without it."], "members": [{"member": "strained by −3.0% in its plane", "r²SCAN+rVV10": 0.39, "HSE06-D3(BJ)": 0.41, "rev-vdW-DF2": 0.42, "RPBE": 0.42}, {"member": "strained by −1.5% in its plane", "r²SCAN+rVV10": 0.36, "HSE06-D3(BJ)": 0.37, "rev-vdW-DF2": 0.38, "RPBE": 0.38}, {"member": "none", "r²SCAN+rVV10": 0.32, "HSE06-D3(BJ)": 0.33, "rev-vdW-DF2": 0.34, "RPBE": 0.34}, {"member": "strained by +1.5% in its plane", "r²SCAN+rVV10": 0.31, "HSE06-D3(BJ)": 0.36, "rev-vdW-DF2": 0.34, "RPBE": 0.25}, {"member": "strained by +3.0% in its plane", "note": "Its own record lists a doubt.", "r²SCAN+rVV10": 0.28, "HSE06-D3(BJ)": 0.31, "rev-vdW-DF2": 0.33, "RPBE": 0.21}], "agreement": {"margin": 0.03, "all methods but RPBE": {"on_each_member's_sign": {"agree": 5, "disagree": 0}, "on_each_pair's_order": {"agree": 5, "disagree": 0, "too_close_to_tell": 5}}, "all methods": {"on_each_member's_sign": {"agree": 5, "disagree": 0}, "on_each_pair's_order": {"agree": 5, "disagree": 0, "too_close_to_tell": 5}}, "HSE06-D3(BJ) against r²SCAN+rVV10": {"on_each_member's_sign": {"agree": 5, "disagree": 0}, "on_each_pair's_order": {"agree": 5, "disagree": 0, "too_close_to_tell": 5}, "mean_difference": 0.024, "mean_absolute_difference_as_percent_of_the_mean_size": 7.2, "mean_absolute_difference_in_changes_between_members_as_percent_of_their_mean_size": 37.0}, "rev-vdW-DF2 against r²SCAN+rVV10": {"on_each_member's_sign": {"agree": 5, "disagree": 0}, "on_each_pair's_order": {"agree": 6, "disagree": 0, "too_close_to_tell": 4}, "mean_difference": 0.03, "mean_absolute_difference_as_percent_of_the_mean_size": 9.0, "mean_absolute_difference_in_changes_between_members_as_percent_of_their_mean_size": 25.9}, "RPBE against r²SCAN+rVV10": {"on_each_member's_sign": {"agree": 5, "disagree": 0}, "on_each_pair's_order": {"agree": 7, "disagree": 0, "too_close_to_tell": 3}, "mean_difference": -0.012, "mean_absolute_difference_as_percent_of_the_mean_size": 12.0, "mean_absolute_difference_in_changes_between_members_as_percent_of_their_mean_size": 103.7}}}, {"quantity": "the saddle's energy from the gas, in eV", "methods_and_checks": ["Plane-wave PAW DFT on slabs in the DFT code, with no zero-point terms. A learned potential proposed the structures, r²SCAN+rVV10 converged them, and any other method is a single point on those. This sort of step missed our check against measurements. Against 3 measured activation energies of hydrides' and HCl's sticking on Si(001) and Ge(001), with zero-point terms added and the lowest of our mechanisms for each, r²SCAN+rVV10 was off by 0.33 eV on average (98% of their mean size), and too low in each. On the same structures the error was 0.26 eV (77%) in HSE06-D3(BJ), 0.21 eV (62%) in rev-vdW-DF2, 0.19 eV (57%) in RPBE. An apparent activation energy of sticking is only a rough measure of the saddle's energy from the gas. RPBE has no dispersion term, so can put a state that dispersion binds, as it does a large adsorbed molecule, far too high. The methods' agreement is therefore also counted without it."], "members": [{"member": "strained by −3.0% in its plane", "r²SCAN+rVV10": -0.07, "HSE06-D3(BJ)": -0.16, "rev-vdW-DF2": 0.01, "RPBE": 0.39}, {"member": "strained by −1.5% in its plane", "r²SCAN+rVV10": -0.1, "HSE06-D3(BJ)": -0.18, "rev-vdW-DF2": -0.02, "RPBE": 0.35}, {"member": "none", "r²SCAN+rVV10": -0.13, "HSE06-D3(BJ)": -0.21, "rev-vdW-DF2": -0.06, "RPBE": 0.3}, {"member": "strained by +1.5% in its plane", "r²SCAN+rVV10": -0.17, "HSE06-D3(BJ)": -0.24, "rev-vdW-DF2": -0.1, "RPBE": 0.25}, {"member": "strained by +3.0% in its plane", "note": "Its own record lists a doubt.", "r²SCAN+rVV10": -0.2, "HSE06-D3(BJ)": -0.26, "rev-vdW-DF2": -0.12, "RPBE": 0.22}], "agreement": {"margin": 0.03, "all methods but RPBE": {"on_each_member's_sign": {"agree": 3, "disagree": 0, "too_close_to_tell": 2}, "on_each_pair's_order": {"agree": 6, "disagree": 0, "too_close_to_tell": 4}}, "all methods": {"on_each_member's_sign": {"agree": 0, "disagree": 5}, "on_each_pair's_order": {"agree": 6, "disagree": 0, "too_close_to_tell": 4}}, "HSE06-D3(BJ) against r²SCAN+rVV10": {"on_each_member's_sign": {"agree": 5, "disagree": 0}, "on_each_pair's_order": {"agree": 6, "disagree": 0, "too_close_to_tell": 4}, "mean_difference": -0.076, "mean_absolute_difference_as_percent_of_the_mean_size": 56.7, "mean_absolute_difference_in_changes_between_members_as_percent_of_their_mean_size": 21.2}, "rev-vdW-DF2 against r²SCAN+rVV10": {"on_each_member's_sign": {"agree": 3, "disagree": 0, "too_close_to_tell": 2}, "on_each_pair's_order": {"agree": 7, "disagree": 0, "too_close_to_tell": 3}, "mean_difference": 0.076, "mean_absolute_difference_as_percent_of_the_mean_size": 56.7, "mean_absolute_difference_in_changes_between_members_as_percent_of_their_mean_size": 9.1}, "RPBE against r²SCAN+rVV10": {"on_each_member's_sign": {"agree": 0, "disagree": 5}, "on_each_pair's_order": {"agree": 7, "disagree": 0, "too_close_to_tell": 3}, "mean_difference": 0.436, "mean_absolute_difference_as_percent_of_the_mean_size": 325.4, "mean_absolute_difference_in_changes_between_members_as_percent_of_their_mean_size": 33.3}}}, {"quantity": "the adsorption energy, in eV", "methods_and_checks": ["Plane-wave PAW DFT on slabs in the DFT code, with no zero-point terms. A learned potential proposed the structures, r²SCAN+rVV10 converged them, and any other method is a single point on those. This sort of step missed our check against measurements. Against 3 measured activation energies of hydrides' and HCl's sticking on Si(001) and Ge(001), with zero-point terms added and the lowest of our mechanisms for each, r²SCAN+rVV10 was off by 0.33 eV on average (98% of their mean size), and too low in each. On the same structures the error was 0.26 eV (77%) in HSE06-D3(BJ), 0.21 eV (62%) in rev-vdW-DF2, 0.19 eV (57%) in RPBE. An apparent activation energy of sticking is only a rough measure of the saddle's energy from the gas. RPBE has no dispersion term, so can put a state that dispersion binds, as it does a large adsorbed molecule, far too high. The methods' agreement is therefore also counted without it."], "members": [{"member": "strained by −3.0% in its plane", "r²SCAN+rVV10": -0.46, "HSE06-D3(BJ)": -0.57, "rev-vdW-DF2": -0.41, "RPBE": -0.02}, {"member": "strained by −1.5% in its plane", "r²SCAN+rVV10": -0.46, "HSE06-D3(BJ)": -0.56, "rev-vdW-DF2": -0.41, "RPBE": -0.03}, {"member": "none", "r²SCAN+rVV10": -0.45, "HSE06-D3(BJ)": -0.54, "rev-vdW-DF2": -0.4, "RPBE": -0.04}, {"member": "strained by +1.5% in its plane", "r²SCAN+rVV10": -0.48, "HSE06-D3(BJ)": -0.59, "rev-vdW-DF2": -0.44, "RPBE": 0.07}, {"member": "strained by +3.0% in its plane", "note": "Its own record lists a doubt.", "r²SCAN+rVV10": -0.48, "HSE06-D3(BJ)": -0.56, "rev-vdW-DF2": -0.45, "RPBE": 0.01}], "agreement": {"margin": 0.03, "all methods but RPBE": {"on_each_member's_sign": {"agree": 5, "disagree": 0}, "on_each_pair's_order": {"agree": 0, "disagree": 0, "too_close_to_tell": 10}}, "all methods": {"on_each_member's_sign": {"agree": 1, "disagree": 1, "too_close_to_tell": 3}, "on_each_pair's_order": {"agree": 0, "disagree": 3, "too_close_to_tell": 7}}, "HSE06-D3(BJ) against r²SCAN+rVV10": {"on_each_member's_sign": {"agree": 5, "disagree": 0}, "on_each_pair's_order": {"agree": 0, "disagree": 0, "too_close_to_tell": 10}, "mean_difference": -0.098, "mean_absolute_difference_as_percent_of_the_mean_size": 21.0, "mean_absolute_difference_in_changes_between_members_as_percent_of_their_mean_size": null}, "rev-vdW-DF2 against r²SCAN+rVV10": {"on_each_member's_sign": {"agree": 5, "disagree": 0}, "on_each_pair's_order": {"agree": 0, "disagree": 0, "too_close_to_tell": 10}, "mean_difference": 0.044, "mean_absolute_difference_as_percent_of_the_mean_size": 9.4, "mean_absolute_difference_in_changes_between_members_as_percent_of_their_mean_size": null}, "RPBE against r²SCAN+rVV10": {"on_each_member's_sign": {"agree": 1, "disagree": 1, "too_close_to_tell": 3}, "on_each_pair's_order": {"agree": 0, "disagree": 0, "too_close_to_tell": 10}, "mean_difference": 0.464, "mean_absolute_difference_as_percent_of_the_mean_size": 99.6, "mean_absolute_difference_in_changes_between_members_as_percent_of_their_mean_size": null}}}, {"quantity": "the reaction energy, in eV", "methods_and_checks": ["Plane-wave PAW DFT on slabs in the DFT code, with no zero-point terms. A learned potential proposed the structures, r²SCAN+rVV10 converged them, and any other method is a single point on those. This sort of step missed our check against measurements. Against 3 measured activation energies of hydrides' and HCl's sticking on Si(001) and Ge(001), with zero-point terms added and the lowest of our mechanisms for each, r²SCAN+rVV10 was off by 0.33 eV on average (98% of their mean size), and too low in each. On the same structures the error was 0.26 eV (77%) in HSE06-D3(BJ), 0.21 eV (62%) in rev-vdW-DF2, 0.19 eV (57%) in RPBE. An apparent activation energy of sticking is only a rough measure of the saddle's energy from the gas. RPBE has no dispersion term, so can put a state that dispersion binds, as it does a large adsorbed molecule, far too high. The methods' agreement is therefore also counted without it."], "members": [{"member": "strained by −3.0% in its plane", "r²SCAN+rVV10": -2.35, "HSE06-D3(BJ)": -2.42, "rev-vdW-DF2": -2.12, "RPBE": -1.71}, {"member": "strained by −1.5% in its plane", "r²SCAN+rVV10": -2.38, "HSE06-D3(BJ)": -2.44, "rev-vdW-DF2": -2.15, "RPBE": -1.76}, {"member": "none", "r²SCAN+rVV10": -2.36, "HSE06-D3(BJ)": -2.41, "rev-vdW-DF2": -2.13, "RPBE": -1.77}, {"member": "strained by +1.5% in its plane", "r²SCAN+rVV10": -2.4, "HSE06-D3(BJ)": -2.44, "rev-vdW-DF2": -2.17, "RPBE": -1.82}, {"member": "strained by +3.0% in its plane", "note": "Its own record lists a doubt. In RPBE another of its products lies lower.", "r²SCAN+rVV10": -2.51, "HSE06-D3(BJ)": -2.47, "rev-vdW-DF2": -2.25, "RPBE": -1.81}], "agreement": {"margin": 0.03, "all methods but RPBE": {"on_each_member's_sign": {"agree": 5, "disagree": 0}, "on_each_pair's_order": {"agree": 2, "disagree": 0, "too_close_to_tell": 8}}, "all methods": {"on_each_member's_sign": {"agree": 5, "disagree": 0}, "on_each_pair's_order": {"agree": 2, "disagree": 0, "too_close_to_tell": 8}}, "HSE06-D3(BJ) against r²SCAN+rVV10": {"on_each_member's_sign": {"agree": 5, "disagree": 0}, "on_each_pair's_order": {"agree": 2, "disagree": 0, "too_close_to_tell": 8}, "mean_difference": -0.036, "mean_absolute_difference_as_percent_of_the_mean_size": 2.2, "mean_absolute_difference_in_changes_between_members_as_percent_of_their_mean_size": 66.7}, "rev-vdW-DF2 against r²SCAN+rVV10": {"on_each_member's_sign": {"agree": 5, "disagree": 0}, "on_each_pair's_order": {"agree": 6, "disagree": 0, "too_close_to_tell": 4}, "mean_difference": 0.236, "mean_absolute_difference_as_percent_of_the_mean_size": 9.8, "mean_absolute_difference_in_changes_between_members_as_percent_of_their_mean_size": 16.7}, "RPBE against r²SCAN+rVV10": {"on_each_member's_sign": {"agree": 5, "disagree": 0}, "on_each_pair's_order": {"agree": 5, "disagree": 0, "too_close_to_tell": 5}, "mean_difference": 0.626, "mean_absolute_difference_as_percent_of_the_mean_size": 26.1, "mean_absolute_difference_in_changes_between_members_as_percent_of_their_mean_size": 80.6}}}]}